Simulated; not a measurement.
{"material": "amorphous SiO₂/largely crystalline HfO₂ with an oxide layer of 75% Sr and 25% Pr", "family": "dipole layers between amorphous silica and largely crystalline hafnia", "design": {"dopant": "Sr", "codopant": "Pr", "share": 25}, "added_cations_1e14_per_cm2": {"Pr": 1.81, "Sr": 5.44}, "method": "Learned potentials made this structure. NEP89 quenched the two films, and PET-MAD relaxed them, and then, with every mass set to 25 u, melted the middle of the stack at 5000 K, held it at 3200 K for 4.5 ps, cooled it to 1400 K in 9 ps and then to 100 K, and relaxed it. r²SCAN in our DFT code at 500 eV (PAW, Γ point, dipole correction) then relaxed it for up to 12 steps, towards 0.12 eV/Å. Atoms tagged 0 stayed where the potentials put them, and those tagged 2 moved as one body. The undoped stacks' and crystalline oxides' values were calculated beforehand in our DFT code, with the same PAW files. A threshold shift is the vacuum step of a blank, which is the same stack with a layer of HfO₂, less this stack's. The learned potential is poor for open 4f shells, so it melted La in place of Pr, and only the DFT relaxation tells the two apart. There Pr is trivalent, with its 4f electrons held in the core, so their levels are left out of the gap.", "check_against_measurements": "This method missed its check: for six elements, differences between mean shifts were 0.32 V off, where 0.25 was allowed and predicting no change gives 0.44. That supports a large change's direction, and not its size. The other quantities are unchecked. No measured shift was compared for Pr. Measured with Sr alone, in other stacks: the most negative of five caps of unknown dose (Kirsch et al., Applied Physics Letters, 2008), whose shifts were 0.25 to 0.6 V in size (Sivasubramani et al., VLSI Symposium 2007).", "limits": "There is no silicon channel, gate metal or fixed charge, and the layer was put at the interface by hand. The potentials have no explicit long-range electrostatics. PET-MAD's energies favour large dipoles more than r²SCAN's do, so it probably exaggerates differences between layers. The slab's free faces can set its gap. The melt's height is fixed by an assumed volume for each oxide, which the added thickness mostly repeats.", "note": "This is one small glass. Its step scatters from glass to glass by 0.6 to 1.2 V, depending on the layer, so only the mean of many is a prediction. A state's shares are as our DFT code divides it among the atoms, and another division would give other shares.", "caution": "Some of these results are doubtful; see the notes after them.", "zero_of_the_shifts": "The blank only adds HfO₂ to HfO₂, which should shift nothing, yet its vacuum step lies 0.26 ± 0.05 V from that of the stack with no layer, for an unknown cause. So the zero of these shifts is unsure by about that much, and those from the blank were mostly more negative than the measured ones.", "threshold_shift_of_all_cells_V": {"mean": -0.888, "standard_error": 0.077, "cells": 127, "mean_from_the_stack_with_no_layer": -0.621}, "r2SCAN": {"vacuum_step_hafnia_less_silica_eV": -2.051, "slab_gap_eV": 3.326, "highest_filled_state_shares": {"O": 0.94, "Si": 0.04, "Hf": 0.0, "Sr": 0.01, "Pr": 0.0}, "lowest_empty_state_shares": {"O": 0.4, "Si": 0.0, "Hf": 0.6, "Sr": 0.0, "Pr": 0.0}, "threshold_shift_V": 0.481, "largest_force_left_eV_per_angstrom": 0.117, "dopants": {"Pr": {"effective_coordination_number": 5.18, "oxygen_bond_angstrom": 2.389, "share_of_its_oxygens_on_Si": 0.42, "share_of_its_oxygens_on_Hf": 0.67}, "Sr": {"effective_coordination_number": 5.11, "oxygen_bond_angstrom": 2.542, "share_of_its_oxygens_on_Si": 0.86, "share_of_its_oxygens_on_Hf": 0.18}}, "Si_O_Si_bridges": 40, "oxygens_on_one_Si": 16, "O_O_bonds": 0}, "structure_from_the_learned_potentials": {"cell_angstrom": [10.5, 10.5, 29.0], "elements": "O Si Si O O Si Si O O Si O O O O O O Si Si O O O O O Si O O O O O Si O O Si Si Si O O O O O Si O Si O O Si O Si O O O O O O Si Si Si O Si O Si O O O O O Si Si Si O O O O O O O Hf O O Hf Hf O Hf O Hf O O Hf O O O Hf O O Hf O Hf O O Hf O O O O Hf O O O Hf Hf O O O Hf O Hf O Hf O O O Hf O Hf O Hf O O O Hf O O Hf O O Hf O Hf O O O Hf O O Sr O O Pr O O O Sr O Sr Sr O Sr O Pr O Sr", "tags": "01110110100100100000110011110000010110001101001101000110001101001101100012212112121121211212222111121122221221122221211121122112121112212211212211111111111111111", "positions_angstrom": [[3.617, 1.126, 7.244], [0.17, 1.358, 11.739], [9.608, 3.788, 16.229], [10.368, 2.864, 12.181], [2.63, 7.328, 5.418], [7.409, 7.218, 11.424], [1.976, 2.659, 15.202], [6.095, 4.151, 5.654], [7.259, 6.921, 13.044], [1.507, 3.139, 6.04], [9.418, 0.23, 5.871], [1.892, 7.964, 9.933], [2.141, 4.634, 5.801], [0.182, 6.115, 5.863], [8.013, 1.331, 10.046], [10.441, 2.784, 5.708], [6.279, 2.517, 5.845], [1.749, 6.162, 6.194], [7.219, 9.412, 6.723], [8.988, 1.961, 7.794], [3.025, 10.163, 10.145], [1.823, 1.246, 11.968], [2.459, 2.173, 5.144], [8.832, 9.543, 6.824], [9.125, 5.151, 15.536], [4.36, 8.194, 11.008], [8.761, 6.356, 11.006], [2.084, 8.921, 12.358], [9.32, 8.074, 6.428], [2.61, 7.685, 8.513], [4.846, 8.746, 6.184], [6.202, 2.205, 7.444], [6.778, 5.261, 6.645], [7.058, 8.036, 14.312], [9.443, 6.507, 6.799], [9.871, 0.236, 12.576], [7.541, 2.795, 12.176], [1.699, 2.822, 7.635], [9.465, 6.393, 8.431], [7.808, 2.2, 5.393], [3.142, 0.997, 11.044], [6.202, 6.52, 10.562], [3.26, 8.761, 5.961], [0.459, 5.148, 10.206], [5.09, 1.649, 5.128], [9.194, 1.832, 6.169], [2.921, 2.11, 9.877], [2.834, 8.792, 10.988], [9.324, 9.931, 8.323], [8.556, 4.051, 9.915], [3.969, 6.852, 8.827], [2.619, 8.9, 7.439], [6.53, 4.688, 8.145], [4.396, 0.91, 12.018], [7.637, 2.879, 10.601], [3.077, 2.262, 8.271], [6.088, 8.315, 7.09], [6.265, 6.781, 6.6], [9.489, 5.426, 9.789], [2.513, 3.727, 14.111], [3.602, 1.123, 5.613], [2.953, 2.64, 16.514], [8.343, 5.433, 6.3], [1.749, 6.509, 7.801], [8.395, 8.905, 14.493], [3.611, 6.321, 16.828], [5.746, 3.326, 8.522], [9.257, 0.925, 9.053], [5.143, 7.458, 9.788], [5.972, 8.356, 8.723], [3.092, 10.142, 5.111], [4.138, 3.494, 8.371], [3.726, 0.554, 18.882], [0.254, 7.875, 21.866], [0.302, 9.626, 23.821], [9.496, 6.057, 19.531], [1.668, 9.624, 22.346], [9.607, 4.068, 17.844], [9.156, 8.226, 18.008], [6.917, 2.617, 22.364], [10.434, 7.859, 19.676], [5.506, 0.872, 21.876], [8.088, 2.488, 18.299], [3.66, 8.229, 19.144], [9.509, 4.368, 23.456], [1.795, 4.424, 18.409], [8.361, 9.622, 23.886], [0.14, 4.399, 19.694], [7.709, 8.753, 11.244], [8.028, 4.367, 22.078], [3.389, 7.309, 14.335], [6.917, 6.118, 22.364], [3.104, 9.622, 23.88], [8.363, 6.122, 23.886], [1.668, 2.623, 22.343], [6.393, 9.651, 20.208], [5.457, 7.704, 19.782], [1.311, 0.833, 18.1], [9.165, 0.668, 18.115], [6.92, 9.619, 22.36], [1.334, 9.611, 20.109], [6.479, 8.116, 18.133], [5.547, 2.618, 23.837], [5.502, 4.367, 21.878], [1.667, 6.124, 22.346], [2.783, 7.874, 22.062], [6.764, 6.152, 20.237], [8.032, 7.869, 22.073], [9.507, 7.87, 23.456], [5.748, 4.393, 19.75], [4.362, 5.85, 19.584], [5.503, 7.863, 21.877], [8.362, 2.617, 23.889], [9.509, 0.871, 23.455], [5.548, 6.116, 23.837], [2.49, 9.583, 18.177], [0.252, 4.373, 21.864], [5.41, 1.062, 19.762], [6.578, 7.049, 15.563], [6.775, 2.594, 20.231], [0.304, 2.623, 23.822], [2.641, 2.431, 18.443], [6.872, 4.185, 18.117], [4.25, 4.371, 23.458], [5.547, 9.62, 23.827], [2.693, 6.304, 18.587], [1.408, 6.196, 20.256], [2.786, 0.872, 22.06], [4.359, 2.919, 19.405], [4.25, 7.87, 23.458], [1.31, 7.799, 18.092], [8.6, 2.516, 16.187], [0.021, 0.802, 19.732], [2.782, 4.376, 22.062], [0.303, 6.122, 23.822], [7.89, 9.641, 18.653], [0.256, 0.877, 21.864], [4.252, 0.87, 23.457], [3.46, 9.3, 16.446], [1.434, 2.517, 20.175], [8.034, 0.87, 22.069], [4.556, 7.736, 15.742], [3.105, 2.623, 23.873], [3.105, 6.125, 23.877], [3.279, 10.202, 13.981], [0.017, 1.066, 10.07], [9.421, 2.619, 19.837], [1.714, 5.854, 14.907], [1.541, 1.164, 14.843], [0.586, 3.463, 15.701], [0.535, 6.036, 13.17], [1.846, 4.124, 11.677], [6.103, 2.986, 10.033], [9.7, 0.46, 15.034], [6.822, 0.279, 12.138], [9.233, 9.599, 20.156], [10.258, 8.256, 12.068], [5.709, 8.982, 14.211], [8.0, 6.28, 17.42], [6.669, 0.9, 18.22], [8.942, 4.652, 13.043]]}, "structure_after_r2SCAN": {"cell_angstrom": [10.5, 10.5, 29.0], "elements": "O Si Si O O Si Si O O Si O O O O O O Si Si O O O O O Si O O O O O Si O O Si Si Si O O O O O Si O Si O O Si O Si O O O O O O Si Si Si O Si O Si O O O O O Si Si Si O O O O O O O Hf O O Hf Hf O Hf O Hf O O Hf O O O Hf O O Hf O Hf O O Hf O O O O Hf O O O Hf Hf O O O Hf O Hf O Hf O O O Hf O Hf O Hf O O O Hf O O Hf O O Hf O Hf O O O Hf O O Sr O O Pr O O O Sr O Sr Sr O Sr O Pr O Sr", "tags": "01110110100100100000110011110000010110001101001101000110001101001101100012212112121121211212222111121122221221122221211121122112121112212211212211111111111111111", "positions_angstrom": [[3.617, 1.126, 7.244], [0.258, 1.299, 11.699], [10.087, 3.636, 16.174], [10.504, 2.798, 12.191], [2.63, 7.328, 5.418], [7.526, 7.138, 11.381], [2.411, 2.489, 15.129], [6.095, 4.151, 5.654], [7.454, 6.767, 12.996], [1.507, 3.139, 6.04], [9.418, 0.23, 5.871], [1.907, 7.924, 9.958], [2.141, 4.634, 5.801], [0.182, 6.115, 5.863], [8.03, 1.32, 10.038], [10.441, 2.784, 5.708], [6.279, 2.517, 5.845], [1.749, 6.162, 6.194], [7.219, 9.412, 6.723], [8.988, 1.961, 7.794], [3.126, 10.056, 10.163], [1.896, 1.146, 11.917], [2.459, 2.173, 5.144], [8.832, 9.543, 6.824], [9.555, 4.992, 15.501], [4.395, 8.058, 11.054], [8.893, 6.302, 10.974], [2.189, 8.841, 12.418], [9.32, 8.074, 6.428], [2.61, 7.685, 8.513], [4.846, 8.746, 6.184], [6.202, 2.205, 7.444], [6.778, 5.261, 6.645], [7.458, 7.848, 14.29], [9.443, 6.507, 6.799], [9.947, 0.179, 12.535], [7.624, 2.804, 12.155], [1.699, 2.822, 7.635], [9.465, 6.393, 8.431], [7.808, 2.2, 5.393], [3.238, 0.904, 11.038], [6.292, 6.49, 10.517], [3.26, 8.761, 5.961], [0.524, 5.009, 10.078], [5.09, 1.649, 5.128], [9.194, 1.832, 6.169], [3.0, 2.015, 9.866], [2.887, 8.701, 11.018], [9.324, 9.931, 8.323], [8.577, 4.026, 9.87], [3.969, 6.852, 8.827], [2.619, 8.9, 7.439], [6.53, 4.688, 8.145], [4.506, 0.815, 12.002], [7.659, 2.879, 10.578], [3.077, 2.262, 8.271], [6.088, 8.315, 7.09], [6.265, 6.781, 6.6], [9.554, 5.369, 9.736], [2.912, 3.537, 13.998], [3.602, 1.123, 5.613], [3.43, 2.424, 16.417], [8.343, 5.433, 6.3], [1.749, 6.509, 7.801], [8.885, 8.572, 14.416], [3.984, 6.114, 16.697], [5.746, 3.326, 8.522], [9.274, 0.923, 9.04], [5.182, 7.416, 9.78], [5.972, 8.356, 8.723], [3.092, 10.142, 5.111], [4.138, 3.494, 8.371], [4.218, 0.354, 18.828], [0.736, 7.669, 21.797], [0.785, 9.42, 23.752], [9.989, 5.859, 19.489], [2.151, 9.419, 22.277], [10.072, 3.912, 17.788], [9.651, 8.018, 17.954], [7.4, 2.412, 22.296], [10.923, 7.654, 19.608], [5.988, 0.667, 21.807], [8.581, 2.288, 18.228], [4.142, 8.009, 19.094], [9.991, 4.163, 23.388], [2.287, 4.21, 18.351], [8.843, 9.416, 23.818], [0.638, 4.201, 19.62], [7.794, 8.686, 11.276], [8.511, 4.162, 22.009], [3.796, 7.226, 14.248], [7.4, 5.913, 22.295], [3.586, 9.417, 23.812], [8.845, 5.916, 23.817], [2.15, 2.418, 22.275], [6.895, 9.448, 20.143], [5.947, 7.494, 19.711], [1.802, 0.633, 18.042], [9.658, 0.47, 18.053], [7.403, 9.414, 22.291], [1.829, 9.414, 20.06], [6.974, 7.906, 18.08], [6.03, 2.412, 23.768], [5.984, 4.162, 21.809], [2.149, 5.919, 22.277], [3.266, 7.669, 21.993], [7.249, 5.943, 20.174], [8.514, 7.664, 22.004], [9.99, 7.665, 23.387], [6.241, 4.183, 19.673], [4.886, 5.639, 19.403], [5.985, 7.658, 21.809], [8.844, 2.412, 23.821], [9.992, 0.666, 23.386], [6.03, 5.911, 23.768], [2.978, 9.385, 18.146], [0.734, 4.168, 21.796], [5.908, 0.86, 19.684], [7.0, 6.853, 15.544], [7.277, 2.388, 20.163], [0.787, 2.418, 23.753], [3.138, 2.229, 18.354], [7.366, 3.99, 18.05], [4.733, 4.166, 23.39], [6.029, 9.415, 23.758], [3.172, 6.102, 18.493], [1.908, 5.992, 20.185], [3.268, 0.666, 21.991], [4.87, 2.71, 19.301], [4.733, 7.665, 23.39], [1.793, 7.614, 18.035], [9.108, 2.34, 16.119], [0.52, 0.61, 19.664], [3.264, 4.171, 21.994], [0.786, 5.916, 23.754], [8.391, 9.436, 18.593], [0.739, 0.672, 21.796], [4.734, 0.665, 23.388], [3.921, 9.116, 16.412], [1.935, 2.311, 20.108], [8.516, 0.665, 22.001], [4.971, 7.547, 15.68], [3.587, 2.418, 23.804], [3.587, 5.919, 23.809], [3.635, 9.983, 13.958], [0.048, 1.072, 10.037], [9.92, 2.424, 19.757], [2.17, 5.641, 14.724], [1.913, 1.008, 14.79], [1.092, 3.371, 15.696], [0.834, 5.876, 13.055], [1.966, 4.04, 11.537], [6.117, 2.984, 10.034], [10.096, 0.264, 14.965], [7.001, 0.265, 12.119], [9.726, 9.402, 20.096], [10.363, 8.134, 12.17], [6.162, 8.864, 14.271], [8.472, 6.072, 17.378], [7.16, 0.701, 18.148], [9.137, 4.582, 13.007]]}, "notes_on_the_results": {"known_limit": "Where our DFT code holds a lanthanide's 4f shell in the core, it uses pslibrary's PAW files with an added f projector. That projector was set by agreement with VASP, so a repeat in VASP isn't wholly independent. "}, "run_times": ["melt and quench of 2 cells with the learned potential PET-MAD, 64 runs (161 atoms): 2,069 to 5,123 s each on 4 vCPUs (AMD EPYC, Intel Xeon).", "r²SCAN relaxation in our DFT code, 127 runs (161 atoms): 134 to 1,292 s each on 16 vCPUs (AMD EPYC, Intel Xeon).", "HSE06 single point in our DFT code, 4 runs (161 atoms): 418 to 782 s each on 16 vCPUs (AMD EPYC, Intel Xeon)."]}